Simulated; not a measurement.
{"formula": "Ca2OsIO6", "space_group": "C2/m", "property": "electric field gradients and quadrupole couplings", "method": {"name": "r²SCAN", "program": "dft", "known_error": "These runs use the DFT code's usual PAW data, as the ground state did."}, "notes": ["The gradients are for atoms at rest. Vzz is the tensor's principal value of largest size. A coupling is the size of eQVzz/h, for the isotope's tabulated quadrupole moment Q (Stone, IAEA, INDC(NDS)-0833, 2021). A site's number counts its element's sites in the structure's order.", "Spin–orbit coupling is left out, which can move the gradients at and beside Os and I. In our tests it moved some heavy elements' by next to nothing, and Bi's in Bi₂Se₃ by over half.", "We haven't compared a gradient at Os with measurement, so the known error doesn't cover it.", "The gradients are those of the magnetic state, whose order, uneven filling of the orbitals or slight distortion can give a site a gradient or an asymmetry that the structure's symmetry forbids. Where it makes a site's atoms differ, the largest is given. An NQR line leaves out the hyperfine field of that order, which would split it.", "The gradient at Os depends on how its open d shell is filled, which spin–orbit coupling, left out here, can change. In our tests on four salts of Fe with nearly degenerate d orbitals, the splittings were mostly 1.6 to 3 times too large.", "The remaining notes are on the crystal's structure and ground state.", "The magnetic orders were compared without spin–orbit coupling, which is strong on Os, and can change which is lowest.", "r²SCAN can choose the wrong magnetic order, or give one to a crystal that really has none."], "caution": "The crystal's structure or ground state is in some doubt; see the notes after the results.", "values": {"sites": {"Ca": {"Vzz_1e21_V_per_m2": -3.13, "asymmetry": 0.37, "isotope": "43Ca", "quadrupole_coupling_size_MHz": 3.09, "highest_NQR_line_MHz": 0.652}, "Os": {"Vzz_1e21_V_per_m2": -32.4, "asymmetry": 0.21, "Vzz_axis": "at 45° to its shortest bond (to O)", "isotope": "189Os", "quadrupole_coupling_size_MHz": 673, "highest_NQR_line_MHz": 339}, "I": {"Vzz_1e21_V_per_m2": 163, "asymmetry": 0.1, "isotope": "127I", "quadrupole_coupling_size_MHz": 2708, "highest_NQR_line_MHz": 811}, "O1": {"Vzz_1e21_V_per_m2": 8.64, "asymmetry": 0.27, "isotope": "17O", "quadrupole_coupling_size_MHz": 5.35, "highest_NQR_line_MHz": 1.58}, "O2": {"Vzz_1e21_V_per_m2": -2.42, "asymmetry": 0.56, "isotope": "17O", "quadrupole_coupling_size_MHz": 1.5, "highest_NQR_line_MHz": 0.427}}}, "structure": {"cell": {"a": 7.173, "b": 8.837, "c": 5.359, "beta": 119.28}, "sites": [["Ca", "4g", 0, 0.2229, 0], ["Os", "2c", 0, 0, 0.5], ["I", "2d", 0, 0.5, 0.5], ["O", "4i", 0.1565, 0, 0.2896], ["O", "8j", 0.1778, 0.1493, 0.7437]], "relaxed_in": "r²SCAN", "starting_structure": "a calculated one from the Open Quantum Materials Database"}, "ground_state": {"method": "r²SCAN", "program": "dft", "energy_above_hull_meV_per_atom": 36, "magnetic_order": "antiferromagnetic"}, "notes_on_the_results": {"notes": ["By Löwdin's projections in the DFT code, Os's d orbitals hold 5.50 electrons, and dxy + dx²−y² − (dxz + dyz)/2 − dz² is −0.17, with z along the axis of Vzz. These counts move charge from anions to cations, so they compare only between sites with like neighbours, and to about 0.03 electron. A positive imbalance makes Vzz more positive, but uneven p orbitals, which aren't counted, often outweigh it.", "The remaining notes are on the crystal's structure and ground state.", "The crystal's relaxation began in space group P-1 with 10 atoms in the primitive cell, and ended within 0.03 Å of the higher symmetry of space group C2/m.", "Without a U, the gap in r²SCAN of a compound with moments on an open d shell can be several times too narrow."]}, "run_times": {"this_property": ["r²SCAN single point with electric field gradients (20 atoms, 384 k-points, spin-polarised): 1.9 min on 16 vCPUs (Intel Xeon).", "r²SCAN single point (20 atoms, 384 k-points, spin-polarised): 3.8 min on 16 vCPUs (Intel Xeon).", "Together these used 90 vCPU-minutes."]}}